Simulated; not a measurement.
{"film": "amorphous In–Ga–Zn oxide (In:Ga:Zn = 1:1:4)", "defect": "an oxygen vacancy", "series": "Oxygen vacancies in amorphous In–Ga–Zn oxide (In:Ga:Zn = 1:1:4), from site to site", "method": "Plane-wave PAW DFT in our DFT code, at the one k-point (¼, ¼, ¼) and at the film's own fixed lattice. r²SCAN found the structures, with the middle of a smooth cutoff at 330 eV in the searches and then at 540 eV. HSE06, DD-PBE0 and HISS are single points at those structures, at 510 eV. DD-PBE0 has 1/ε∞ = 0.272 of exact exchange, by the film's calculated ε∞, and HISS is a double range-separated hybrid. An even number of electrons was relaxed without spin, and then tested for a lower magnetic state in r²SCAN, but in the hybrids only at saddles with a narrow gap. \"HSE06, relaxed\" is no single point, but has each structure converged again in HSE06. At each charge DFT relaxed starting structures about the site, and for a full shell that stayed there a learned potential proposed more. The lowest form at the site was taken, which needn't be the lowest in the cell. Where hops were searched, it then settled, step by step, into any lower minimum that it reaches with its electrons kept, either over less than 0.2 eV or, if that minimum is no hop away, by a way no higher than its lowest hop. Values are for the settled form unless they say otherwise. A vacancy lies at that O site of the perfect film which is left over when all O are matched to those by the least movement, so it can move while trapped electrons stay on some of the same metals. An ionised one often settles at another site, and its main level then includes that move. Annealing, which wasn't done, would let an ionised one find lower sites and the glass close up further about it, and so raise its levels. A formation energy has the Fermi level at the conduction edge, counts O from ½O₂ and H from ½H₂ at rest, and has Kumagai and Oba's correction for a charge's images. A level (q/q′) is the Fermi level at which those charges tie. Levels are counted from the same method's conduction edge in the perfect cell, with its atoms at rest, so a negative one is in the gap and a positive one in the band. That edge is at Γ, from a 2×2×2 mesh. Electrons that spread over more than a quarter of the atoms are the band's, and give no value. Atoms' shares and charges, lengths and harmonic wavenumbers are r²SCAN's. A free energy adds the ideal gas and three modes for each atom that comes or goes, and no other change in the film's vibrations or edges. To see whether the glass itself had relaxed, each full shell's form was undone, with any missing O put back in the best of up to 25 holes. A form one hop away wasn't, and may include such a gain. It's the end of one of the lowest few hops, and others may end lower. In, Ga and Zn count as bonded to O within 2.65, 2.35 and 2.5 Å, and to H within 2.45, 2.2 and 2.25. A bond to O is broken or made if it passes that by 0.15 Å on both sides. Coordinates are in Å from the O, the vacant site, the H or the middle of two H.", "film's_making": "The film is modelled by 6 cubic, periodic and stoichiometric cells of 156 atoms, with no surface and no hydrogen of their own. A learned potential cooled each from a melt, at 10 K/ps from 1,900 to 700 K, at no pressure. 2 more of this film's cells were dropped for beginning to crystallise. r²SCAN relaxed the cells to zero pressure, though a cube keeps a shear stress of about 1 GPa, and aged them: it put a vacancy (neutral, and +2) or a proton at each O, or a hydride beside each metal atom, relaxed, undid that and relaxed again, and kept any form that was over 0.04 eV lower with no O–O or metal–metal bond. A wider search can still find lower ones. A sputtered or ALD film isn't made so, and its structure may differ.", "known_errors": "At 34 sites r²SCAN's search was repeated with twice the effort and another seed. Of their 60 forms, 49 kept their energy within 0.05 eV. Seven came out lower, by up to 0.4 eV (about 30% of r²SCAN's gap), and four higher, by up to 0.75. Forms in five compositions were relaxed again in cells eight times as large, in r²SCAN at the lower cutoff and with no new search. Some bare vacancies then gave their electrons to the band, and fell by 0.4 to 1.5 eV (30% of r²SCAN's gap or more), so the small cell can hold forms that a film wouldn't. They were all three neutral ones whose filled level lay within 0.3 eV of the conduction edge, three of 13 from there to 0.7, and seven of nine at +1 within 0.6, but none of 13 deeper forms. With electrons kept at the defect, 39 levels moved by 0.05 eV (root mean square; 4% of that gap), and 81 formation energies by 0.06, but 20 others, in which more than five atoms move over 0.5 Å, by 0.18 (15%). At the same structures, 16 r²SCAN levels differed in VASP by 0.04 eV, and 40 formation energies by 0.07 (root mean squares; 3 and 5% of the gap). From each method's conduction edge, 29 levels lay on average 0.57 eV higher in r²SCAN than in the RPA with G₀W₀'s edge, and 0.40 higher in HSE06 (19 and 14% of G₀W₀'s gap). DD-PBE0's and HISS's differed from the RPA's by 2 and 5% of it (root mean squares), though their gaps are 17% wider. Where the ionised vacancy barely stays at its site, how far it settles depends on the search. ", "lab_check": "We found no measured thermodynamic level or formation energy of this defect in an amorphous film, so those and their trends with composition are unchecked. In crystalline ZnO, each method makes the vacancy deep, with no stable +1 charge, as is observed. Its filled level's depth there was 32% (1.0 eV) less than its absorption peak's energy in HSE06, which misses our bar of 0.8 eV, and 9 to 11% less in DD-PBE0 and HISS. With no bar set, 53 neutral vacancies' filled levels in amorphous InGaZnO₄ were compared with the mean optical depths of states in two sorts of transistor, which were put down to vacancies only by comparison with DFT. On average HSE06's were 17 and 31% too shallow, DD-PBE0's 36 and 13% too deep, and HISS's within 15%. HSE06's gap of amorphous InGaZnO₄ is 21% under measured ones, and DD-PBE0's and HISS's are 8 to 9% over.", "cell": {"atoms": "In12 Ga12 Zn48 O84", "side_Å": 12.46, "film's_density_g/cm³": 5.7}, "site": "cell 3, site 113 (GaZn3), an O that was chosen at random, apart from its cell's others", "that_O_in_the_perfect_film": {"its_metals_(and_how_many_O_each_has)": "Ga at 1.78 Å (4 O), Zn at 1.96 Å (4 O), Zn at 2.04 Å (4 O), Zn at 2.38 Å (5 O)", "Bader_charge_e": -1.3, "electron's_potential_energy_over_the_mean_at_O_eV": -0.1, "atoms_within_3.5_Å_xyz": "O 0.00 0.00 0.00; Ga -1.61 0.39 -0.67; Zn 1.20 0.44 1.48; Zn 1.55 0.13 -1.31; Zn -0.37 -1.84 1.46; O 2.70 0.64 0.25; O 1.53 -1.56 1.83; O -0.87 -2.80 -0.29; O -2.12 -0.97 1.90; O 1.45 2.07 -1.67; O -2.55 1.61 0.42; Zn -0.96 2.76 0.94; O -1.63 1.68 -2.09; O 1.76 -1.54 -2.17; O -2.91 -0.81 -1.08; O -1.11 1.73 2.59; Zn 0.79 -2.96 -1.24; O 1.04 2.97 1.43; Zn 2.32 2.58 0.02"}, "cell's_gap_eV": {"r²SCAN": 1.22, "HSE06": 2.38, "DD-PBE0": 3.29, "HISS": 3.27, "HSE06, relaxed": 2.44}, "calculated_static_permittivity_in_the_correction": 12.2, "charges": [{"charge": "+2", "starting_structures": "29, of which 8 went to another place or bonding", "has_settled_at_another_O_site": {"its_metals_(and_how_many_O_each_has)": "Ga at 1.92 Å (4 O), Zn at 1.93 Å (4 O), In at 2.14 Å (5 O), In at 2.29 Å (5 O)", "Bader_charge_e": -1.31, "electron's_potential_energy_over_the_mean_at_O_eV": -0.67}, "from_the_chosen_site_Å": 3.14, "film's_change": {"furthest_move": "O by 3.23 Å", "move_over_0.5_Å": "7 O, 2 Zn and 1 In", "bonds_broken": "1 In–O, 1 Ga–O and 6 Zn–O", "bonds_made": "2 In–O, 1 Ga–O and 6 Zn–O"}, "atoms_within_3.5_Å_xyz": "O -0.26 0.23 1.37; In 0.99 1.57 0.02; Zn -0.57 -0.25 -1.93; O 1.15 0.62 -1.89; Ga -0.02 -1.53 1.82; O -2.24 -0.58 -1.01; In -2.40 0.91 0.51; O -1.16 2.43 0.25; O 2.81 0.47 0.36; O -1.25 -2.57 0.99; Zn 0.59 1.14 2.93; O 1.73 -1.79 2.14", "formation_energy_eV": {"r²SCAN": 2.94, "HSE06": 3.22, "DD-PBE0": 4.03, "HISS": 4.22, "HSE06, relaxed": 3.26}, "of_which_the_images'_correction_in_r²SCAN_eV": 0.33, "formation_energy_at_the_chosen_site,_before_it_settles_eV": {"r²SCAN": 3.46, "HSE06": 3.85, "DD-PBE0": 4.69, "HISS": 5.03, "HSE06, relaxed": 3.91}}, {"charge": "+1", "starting_structures": "4, of which 1 gave electrons to the conduction band", "trapped_electrons": {"of_the_highest_filled_level": "Ga with 3 O has 26% (and gains 0.56 e), Zn with 3 O has 10% (and gains 0.16 e)", "closest_of_those_metals": "Ga–Zn at 2.76 Å, against 3.24 in the perfect film"}, "film's_change": {"furthest_move": "Zn by 1.53 Å", "move_over_0.5_Å": "3 Zn and 3 O", "bonds_broken": "5 Zn–O", "bonds_made": "5 Zn–O"}, "trapped_electrons'_Kohn–Sham_level_eV": {"r²SCAN": -1.3, "HSE06": -2.14, "DD-PBE0": -3.01, "HISS": -2.91, "HSE06, relaxed": -2.04}, "formation_energy_eV": {"r²SCAN": 3.87, "HSE06": 4.09, "DD-PBE0": 4.55, "HISS": 4.91, "HSE06, relaxed": 4.11}, "of_which_the_images'_correction_in_r²SCAN_eV": 0.14}, {"charge": "0", "starting_structures": "39, of which 9 gave electrons to the conduction band", "trapped_electrons": {"of_the_highest_filled_level": "Ga with 3 O has 23% (and gains 0.82 e), Zn with 3 O has 15% (and gains 0.33 e)", "closest_of_those_metals": "Ga–Zn at 2.45 Å, against 3.24 in the perfect film"}, "film's_change": {"furthest_move": "Zn by 1.55 Å", "move_over_0.5_Å": "4 Zn and 3 O", "bonds_broken": "4 Zn–O", "bonds_made": "5 Zn–O"}, "atoms_within_3.5_Å_xyz": "Zn 1.14 -0.03 -1.01; Ga -1.28 0.28 -0.83; Zn 1.17 0.29 1.80; O 1.29 -1.55 1.37; Zn -0.52 -2.05 1.49; O 2.52 0.64 0.32; O -2.24 1.56 0.39; O -0.59 1.27 2.41; Zn -0.66 2.67 0.73; O 1.45 2.00 -1.69; O -0.91 -2.87 -0.35; O -2.15 -1.06 1.87; O 1.78 -1.55 -2.02; O -2.85 -0.74 -1.08; O -1.60 1.70 -2.16; Zn 0.81 -3.03 -1.20; Ga -2.41 0.74 2.26; Zn 2.29 2.58 0.03", "trapped_electrons'_Kohn–Sham_level_eV": {"r²SCAN": -0.91, "HSE06": -1.64, "DD-PBE0": -2.48, "HISS": -2.25, "HSE06, relaxed": -1.7}, "formation_energy_eV": {"r²SCAN": 3.14, "HSE06": 3.0, "DD-PBE0": 3.06, "HISS": 3.42, "HSE06, relaxed": 3.0}}], "level_(+2/0)_from_the_conduction_edge_eV": {"r²SCAN": 0.1, "HSE06": -0.11, "DD-PBE0": -0.49, "HISS": -0.4, "HSE06, relaxed": -0.13}, "stable_charge_at_the_conduction_edge,_before_any_hop": {"r²SCAN": "+2", "HSE06": "0", "DD-PBE0": "0", "HISS": "0", "HSE06, relaxed": "0"}, "those_methods_agree_on_it": false, "levels_with_every_charge_at_the_chosen_site_eV": {"(+2/0)": {"r²SCAN": -0.16, "HSE06": -0.42, "DD-PBE0": -0.81, "HISS": -0.8, "HSE06, relaxed": -0.46}, "(+2/+1)": {"r²SCAN": 0.4, "HSE06": 0.24, "DD-PBE0": -0.14, "HISS": -0.12, "HSE06, relaxed": 0.2}, "(+1/0)": {"r²SCAN": -0.73, "HSE06": -1.09, "DD-PBE0": -1.49, "HISS": -1.49, "HSE06, relaxed": -1.11}}, "correlation_energy_U_there,_the_second_electron's_level_less_the_first's_eV": {"r²SCAN": -1.13, "HSE06": -1.32, "DD-PBE0": -1.34, "HISS": -1.37, "HSE06, relaxed": -1.31}, "notes": ["At charge 0, the film doesn't go back once the defect is undone, but in r²SCAN stays 0.14 eV over where it began."], "note_on_the_runs": "A run of rough relaxations has up to four, with the time of all and the steps of the longest.", "run_times": ["rough r²SCAN relaxations of a search, in our DFT code, 50 runs (155 to 156 atoms): 44 to 808 s each on 8 vCPUs (AMD EPYC, Intel Xeon).", "relaxations with a learned potential, and not DFT, 2 runs (155 atoms): 6 s each on one shared H100.", "r²SCAN relaxation and single point, in our DFT code, 5 runs (155 to 156 atoms): 183 to 585 s each on 8 vCPUs (AMD EPYC).", "single points in HSE06, DD-PBE0, HISS, with the search for lower states, in our DFT code, 5 runs (155 to 156 atoms): 41 to 130 s each on one H200.", "HSE06 relaxation and single point, in our DFT code, 5 runs (155 to 156 atoms): 19 to 55 s each on one H200.", "rough r²SCAN relaxations of a search, in our DFT code, 2 runs (155 atoms): 263 to 385 s each on 4 vCPUs (AMD EPYC, Intel Xeon).", "the molecule O₂ in each method, in our DFT code (2 atoms): 50 s on one H200.", "r²SCAN force constants by finite differences, in our DFT code (156 atoms): 235 s on 8 vCPUs (AMD EPYC).", "r²SCAN relaxation and single point, in our DFT code (156 atoms): 13 s on one H200.", "single points in r²SCAN, HSE06, DD-PBE0, HISS, with the search for lower states, in our DFT code (156 atoms): 111 s on one H200.", "single points in HSE06, with the search for lower states, in our DFT code (156 atoms): 31 s on one H200."]}